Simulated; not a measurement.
{"formula": "MnSnF6", "space_group": "R-3", "property": "surface energy and band edges", "of": {"face": "(0 0 0 1)", "termination": "half a plane of Mn, with 3 F at 1.24 Å beneath it as cut"}, "method": {"name": "r²SCAN+U (U = 1.7 eV on Mn) on a slab, with HSE06 for the band edges that are marked so", "program": "dft", "known_error": "Magnets with a gap are untested, and on ten faces of other crystals ionisation energies were on average 0.8 eV too low in r²SCAN and 0.4 eV off in HSE06, and up to 1.7 and 1.1 too low. No slab in those tests had a U."}, "notes": ["The slab was started in the crystal's magnetic order, and no other was tried at the face.", "The moments are sizes, for each element's outermost atoms, however deep those lie. Each is within a sphere whose radius is about 0.4 of its atom's shortest bond, so a change in that bond at the face changes the value by that alone.", "The cut leaves half of one plane on each side, and a face that ends in a whole plane can have very different values.", "The cut breaks 12.4 Mn–F (2.11 Å) bonds per nm², for the two new faces together.", "With a U, the d or f electrons at a face may have several states, and no other was sought.", "The slab is bare and stoichiometric. A learned potential (PET-OMat) chose its cut and starting positions, from which r²SCAN+U relaxed it, with its middle held. A reconstruction may have been missed.", "The values leave out spin–orbit coupling.", "The remaining notes are on the crystal's structure and ground state.", "In our tests on five chlorides and bromides, the gap in r²SCAN with a U was up to 1.5 eV too narrow. We have tested no fluoride, whose gap may be several eV too narrow.", "r²SCAN+U can choose the wrong magnetic order, or give one to a crystal that really has none."], "caution": "Some of these results are doubtful; see the notes after them.", "structure": {"cell": {"a": 5.291, "c": 14.319}, "sites": [["Mn", "3a", 0, 0, 0], ["Sn", "3b", 0, 0, 0.5], ["F", "18f", 0.0121, 0.3842, 0.2468]], "relaxed_in": "r²SCAN+U (U = 1.7 eV on Mn)", "starting_structure": "a calculated one from the Materials Project", "slab": {"atoms": 80, "thickness_A": 23.9, "surface_cell": {"a": 5.29, "b": 9.16, "gamma": 90.0}}}, "values": {"surface_energy_J_per_m2": 0.68, "ionisation_energy_eV": 8.35, "electron_affinity_eV": 5.34, "ionisation_energy_hse06_eV": 9.13, "electron_affinity_hse06_eV": 5.05, "gap_at_face_eV": 3.01, "tensile_surface_stress_averaged_over_directions_N_per_m": 0.1, "outer_atoms_move_out_from_slab_middle_A": {"Mn": -2.23}, "moment_within_spheres_of_topmost_atoms_μB": {"Mn": 4.17}, "their_moment_within_spheres_in_the_crystal_μB": {"Mn": 4.28}}, "ground_state": {"method": "r²SCAN+U", "program": "dft", "energy_above_hull_meV_per_atom": 0, "magnetic_order": "antiferromagnetic"}, "notes_on_the_results": {"notes": ["Relaxing forms new Mn–F bonds of 2.15 Å in place of severed ones.", "It moves Mn atoms by up to 2.2 Å, so the values are of a face that has rearranged, and may no longer end as it was cut."]}, "run_times": {"this_property": ["The learned potential PET-OMat, first guess at the structure, which DFT may not use (16 atoms): 12 s on 4 vCPUs (AMD EPYC).", "The learned potential PET-OMat, screening and relaxations of candidate slabs, 3 runs (at most 96 atoms): from 71 s (1 face) to 8.2 min (14 faces) on 16 vCPUs (AMD EPYC), summing to 12 min.", "r²SCAN+U relaxation in a fixed cell, 6 runs (spin-polarised, cell with vacuum): from 41 s (32 atoms, 12 k-points, 6 steps) to 2.6 min (80 atoms, 8 k-points, 7 steps) on 16 vCPUs (AMD EPYC), summing to 8.1 min.", "r²SCAN+U single point, 12 runs (spin-polarised): from 8 s (16 atoms, 4×4×4 k-mesh) to 1.8 min (80 atoms, 12 k-points, cell with vacuum) on 16 vCPUs (AMD EPYC), summing to 7.2 min.", "r²SCAN+U single point with band energies, 3 runs (spin-polarised, cell with vacuum): from 2.2 min (48 atoms, 16 k-points, bands at 38 k-points) to 4.0 min (80 atoms, 12 k-points, bands at 22 k-points) on 16 vCPUs (AMD EPYC), summing to 8.9 min.", "r²SCAN+U single point with band energies, 2 runs (16 atoms, bands at 1 k-point, spin-polarised): 11 s (24 k-points) and 13 s (36 k-points) on 4 vCPUs (AMD EPYC).", "HSE06 single point with band energies (16 atoms, 24 k-points, bands at 2 k-points, spin-polarised): 31 s on 16 vCPUs (AMD EPYC).", "HSE06 single point, 3 runs (spin-polarised, cell with vacuum): from 14 min (32 atoms, 9 k-points) to 32 min (48 atoms, 6 k-points) on 16 vCPUs (AMD EPYC), summing to 61 min.", "Together these used 26 vCPU-hours.", "These runs were for 3 cuts of its faces together."]}}